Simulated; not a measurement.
{"material": "amorphous Zr₀.₆Mg₀.₄O₁.₃₇N₀.₁₅ on InGaAs₂", "family": "amorphous insulators on silicon, germanium and other cubic channels", "design": {"channel": "InGaAs2", "host": "Zr", "guest": "Mg", "share": 0.4, "nitrogen": 0.1}, "what": "one cell of amorphous Zr₀.₆Mg₀.₄O₁.₃₇N₀.₁₅", "formula": "Mg17Zr26N6O60", "method": "Quenched from the melt with the learned potential PET-MAD, which also gave the vibrations, and relaxed with its cell in r²SCAN (our DFT code). The gap with vibrations is from one snapshot, so its difference from the gap at rest is noisy. A gap is at Γ. It passes over one filled level for every 20 anions, and up to as many empty ones that are spread over fewer than ten atoms. The optical permittivity is from r²SCAN in VASP.", "check_against_measurements": {"summary": "This method failed its check, against internal photoemission from one group on 12 channels and photoemission from seven groups on silicon. Between channels, a change in the insulator's conduction edge over the channel's valence edge was 0.68 eV off (root mean square), where 0.5 was allowed and predicting no change gives 0.70. A change of insulator was 0.69 eV off for electrons, against 0.64, and 0.87 for holes, against 0.92. Without silica, both were about twice as far off as predicting no change. Against internal photoemission, the conduction edges of insulators other than silica lay 0.5 eV too low on silicon, on average, and 0.5 eV too high on germanium. Barriers for holes were 0.7 eV too high on average, and Al₂O₃'s and HfO₂'s on silicon 0.9 to 2.3 eV too high. Nine of the alloy channels weren't compared, SiGe among them. The channel's gap, which the barrier for electrons subtracts, is unchecked, as are the density, the permittivity and the bonds.", "properties": {}}, "caveats": ["By our own rule, a cell is partly crystallised if its cations' strongest Bragg peak is over half a perfect crystal's. Glassy ones have 0.15 to 0.4 of it, and some lie between.", "The hybrid's gaps of these glasses can miss those of real films by about 2 eV either way. Silica's is 9.9 eV against a measured 8.9 (Afanas'ev and Stesmans, 2000)."], "quench_ps": 13.8, "partly_crystallised": false, "density_g_cm3": 4.463, "optical_permittivity_zz": 4.013, "gap_ev": {"r2scan": 3.796, "hse06": 4.729, "dielectric_dependent_pbe0": 5.47, "dielectric_dependent_pbe0_with_vibrations": 5.129}, "cations": {"Mg": {"anions_around": 4.882, "median_bond_angstrom": 2.037}, "Zr": {"anions_around": 6.154, "median_bond_angstrom": 2.13}}, "largest_force_left_ev_angstrom": 0.019, "structure_from_learned_potential": {"lattice_angstrom": [[11.259, 0.0, 0.0], [0.0, 11.259, 0.0], [0.0, 0.0, 11.259]], "sites_fractional": [["O", 0.2659, 0.6538, 0.7875], ["O", 0.4474, 0.2146, 0.986], ["O", 0.6167, 0.4968, 0.6064], ["Zr", 0.3168, 0.6064, 0.436], ["N", 0.934, 0.1136, 0.1797], ["O", 0.068, 0.0056, 0.4227], ["Zr", 0.4993, 0.0477, 0.9135], ["Zr", 0.4283, 0.7129, 0.1517], ["Zr", 0.7816, 0.079, 0.0786], ["O", 0.8282, 0.3208, 0.2391], ["Zr", 0.4891, 0.8418, 0.4581], ["O", 0.7477, 0.6672, 0.3199], ["N", 0.3659, 0.9912, 0.4356], ["Zr", 0.6598, 0.8629, 0.7171], ["Zr", 0.0571, 0.0688, 0.0416], ["O", 0.7099, 0.2376, 0.0204], ["Mg", 0.8309, 0.0911, 0.7702], ["Zr", 0.0184, 0.2913, 0.2451], ["O", 0.7785, 0.7596, 0.8054], ["O", 0.4206, 0.2246, 0.5557], ["Mg", 0.1778, 0.4956, 0.1916], ["Mg", 0.2613, 0.8929, 0.9455], ["Zr", 0.8211, 0.495, 0.2799], ["O", 0.2918, 0.4024, 0.0766], ["O", 0.1838, 0.769, 0.3574], ["N", 0.1345, 0.3082, 0.6301], ["Mg", 0.5902, 0.9686, 0.2241], ["O", 0.9769, 0.4913, 0.6695], ["O", 0.6795, 0.4524, 0.3882], ["O", 0.1516, 0.3942, 0.3401], ["Mg", 0.878, 0.5919, 0.7873], ["O", 0.4856, 0.9214, 0.6459], ["O", 0.0916, 0.931, 0.9128], ["O", 0.4711, 0.3101, 0.3193], ["Zr", 0.7835, 0.211, 0.3792], ["O", 0.2509, 0.9098, 0.7586], ["Mg", 0.9684, 0.5671, 0.0422], ["N", 0.8798, 0.0186, 0.9441], ["O", 0.141, 0.2221, 0.119], ["Mg", 0.1425, 0.7732, 0.1747], ["O", 0.6367, 0.0306, 0.8069], ["O", 0.1975, 0.3888, 0.8597], ["O", 0.113, 0.9543, 0.177], ["Zr", 0.5609, 0.2414, 0.128], ["Zr", 0.1511, 0.0597, 0.7678], ["Mg", 0.7447, 0.9229, 0.4734], ["Mg", 0.6597, 0.6235, 0.4687], ["O", 0.4096, 0.4328, 0.7835], ["O", 0.8652, 0.2624, 0.7905], ["O", 0.5987, 0.9848, 0.4065], ["Zr", 0.0558, 0.4198, 0.4989], ["N", 0.3337, 0.588, 0.254], ["Mg", 0.297, 0.9972, 0.177], ["Zr", 0.952, 0.9572, 0.2894], ["O", 0.6361, 0.2275, 0.4835], ["O", 0.2685, 0.0595, 0.0063], ["O", 0.4902, 0.6541, 0.4384], ["O", 0.4371, 0.096, 0.2186], ["O", 0.5959, 0.0234, 0.056], ["O", 0.0967, 0.1862, 0.8909], ["O", 0.8421, 0.0512, 0.4115], ["O", 0.4858, 0.8337, 0.2706], ["Zr", 0.4838, 0.1286, 0.3895], ["Mg", 0.4105, 0.4336, 0.2077], ["O", 0.3291, 0.7686, 0.552], ["O", 0.207, 0.0629, 0.5949], ["O", 0.1518, 0.6127, 0.0518], ["O", 0.2982, 0.826, 0.1037], ["O", 0.6623, 0.1472, 0.2492], ["Zr", 0.9282, 0.8354, 0.8911], ["O", 0.3695, 0.4526, 0.529], ["Mg", 0.3807, 0.0655, 0.6261], ["Zr", 0.2114, 0.9103, 0.4846], ["O", 0.9949, 0.0668, 0.6808], ["O", 0.6533, 0.7899, 0.5433], ["Zr", 0.5533, 0.5317, 0.7642], ["O", 0.6093, 0.7137, 0.1004], ["O", 0.4319, 0.6004, 0.9918], ["O", 0.6801, 0.4923, 0.8778], ["Zr", 0.54, 0.3807, 0.4781], ["Zr", 0.3114, 0.3253, 0.67], ["O", 0.9075, 0.741, 0.0327], ["O", 0.5599, 0.4153, 0.1247], ["Mg", 0.6244, 0.5484, 0.0369], ["O", 0.0759, 0.8061, 0.5762], ["Zr", 0.0184, 0.3522, 0.7836], ["O", 0.5389, 0.7071, 0.7502], ["O", 0.9324, 0.465, 0.905], ["O", 0.0006, 0.4606, 0.1802], ["O", 0.772, 0.922, 0.1978], ["O", 0.7921, 0.958, 0.6455], ["Zr", 0.0165, 0.71, 0.4215], ["Mg", 0.1188, 0.6652, 0.6801], ["Zr", 0.773, 0.7417, 0.1645], ["Mg", 0.0645, 0.1552, 0.531], ["O", 0.7925, 0.5576, 0.1137], ["Mg", 0.9528, 0.9337, 0.5749], ["O", 0.1478, 0.5881, 0.5171], ["Zr", 0.2739, 0.5417, 0.936], ["O", 0.8918, 0.8365, 0.4416], ["O", 0.9378, 0.5468, 0.4127], ["O", 0.0089, 0.7067, 0.8032], ["Zr", 0.3778, 0.7904, 0.7346], ["Mg", 0.7861, 0.3563, 0.9158], ["O", 0.9779, 0.7666, 0.2477], ["N", 0.961, 0.274, 0.4273], ["Zr", 0.2624, 0.2489, 0.9777], ["O", 0.4325, 0.885, 0.8916], ["O", 0.3224, 0.1658, 0.7783]]}, "structure_after_r2scan": {"lattice_angstrom": [[11.373, -0.028, 0.046], [-0.028, 11.199, -0.102], [0.046, -0.102, 11.186]], "sites_fractional": [["O", 0.2681, 0.6625, 0.7928], ["O", 0.4471, 0.2101, 0.9899], ["O", 0.6109, 0.4964, 0.6105], ["Zr", 0.3148, 0.6043, 0.4374], ["N", 0.9342, 0.1132, 0.1789], ["O", 0.0705, 0.0066, 0.419], ["Zr", 0.5026, 0.0439, 0.9181], ["Zr", 0.4278, 0.7128, 0.148], ["Zr", 0.7826, 0.0778, 0.0793], ["O", 0.8303, 0.3208, 0.2403], ["Zr", 0.4902, 0.8399, 0.4581], ["O", 0.7454, 0.6676, 0.3187], ["N", 0.3696, 0.9893, 0.4409], ["Zr", 0.6631, 0.8613, 0.7158], ["Zr", 0.0567, 0.0683, 0.0399], ["O", 0.7093, 0.2352, 0.0226], ["Mg", 0.8326, 0.089, 0.7728], ["Zr", 0.018, 0.2944, 0.2457], ["O", 0.7798, 0.757, 0.8015], ["O", 0.4211, 0.2258, 0.5586], ["Mg", 0.178, 0.4964, 0.1897], ["Mg", 0.2585, 0.8907, 0.9429], ["Zr", 0.8211, 0.4972, 0.2805], ["O", 0.2928, 0.4029, 0.073], ["O", 0.1833, 0.7677, 0.357], ["N", 0.1332, 0.311, 0.6292], ["Mg", 0.592, 0.9655, 0.2252], ["O", 0.9581, 0.4741, 0.6644], ["O", 0.6806, 0.4508, 0.3903], ["O", 0.1492, 0.3986, 0.3397], ["Mg", 0.8775, 0.5852, 0.7829], ["O", 0.4889, 0.9219, 0.6474], ["O", 0.0916, 0.9292, 0.905], ["O", 0.4723, 0.3091, 0.3183], ["Zr", 0.7843, 0.2136, 0.3815], ["O", 0.2582, 0.9158, 0.7522], ["Mg", 0.9715, 0.5683, 0.0418], ["N", 0.8803, 0.0144, 0.9434], ["O", 0.1402, 0.2236, 0.1181], ["Mg", 0.144, 0.7721, 0.1734], ["O", 0.6378, 0.0267, 0.8099], ["O", 0.1959, 0.3895, 0.8566], ["O", 0.1114, 0.953, 0.173], ["Zr", 0.5611, 0.2398, 0.1324], ["Zr", 0.1497, 0.0602, 0.7651], ["Mg", 0.7453, 0.923, 0.4708], ["Mg", 0.6573, 0.6223, 0.4687], ["O", 0.4051, 0.4381, 0.7877], ["O", 0.8631, 0.2593, 0.7965], ["O", 0.5993, 0.9837, 0.4078], ["Zr", 0.0506, 0.4228, 0.5038], ["N", 0.3352, 0.5891, 0.253], ["Mg", 0.2955, 0.9997, 0.1727], ["Zr", 0.9529, 0.9573, 0.2879], ["O", 0.6348, 0.2285, 0.4845], ["O", 0.2637, 0.059, 0.005], ["O", 0.4881, 0.65, 0.4424], ["O", 0.4389, 0.091, 0.2199], ["O", 0.5991, 0.019, 0.0578], ["O", 0.0944, 0.1863, 0.8905], ["O", 0.8437, 0.0537, 0.4136], ["O", 0.4888, 0.8291, 0.2718], ["Zr", 0.4848, 0.1264, 0.3925], ["Mg", 0.4089, 0.4318, 0.2063], ["O", 0.3271, 0.7679, 0.552], ["O", 0.2075, 0.0678, 0.5921], ["O", 0.1538, 0.6138, 0.0507], ["O", 0.2995, 0.8271, 0.1038], ["O", 0.6638, 0.1466, 0.2513], ["Zr", 0.9283, 0.8318, 0.8865], ["O", 0.3659, 0.452, 0.5294], ["Mg", 0.3793, 0.0659, 0.6295], ["Zr", 0.2123, 0.9119, 0.484], ["O", 0.9958, 0.0723, 0.6788], ["O", 0.654, 0.7896, 0.5408], ["Zr", 0.5521, 0.5326, 0.7715], ["O", 0.6111, 0.7145, 0.0986], ["O", 0.4353, 0.5987, 0.9888], ["O", 0.6809, 0.4907, 0.8786], ["Zr", 0.5389, 0.3807, 0.4799], ["Zr", 0.3069, 0.3294, 0.6701], ["O", 0.9068, 0.7393, 0.0291], ["O", 0.5593, 0.4146, 0.1261], ["Mg", 0.6251, 0.5462, 0.0394], ["O", 0.0756, 0.8158, 0.5767], ["Zr", 0.0146, 0.3479, 0.7841], ["O", 0.5411, 0.7081, 0.7512], ["O", 0.9333, 0.4649, 0.9052], ["O", 0.0005, 0.4641, 0.1808], ["O", 0.7734, 0.9212, 0.1996], ["O", 0.7943, 0.9575, 0.6455], ["Zr", 0.0168, 0.7118, 0.4216], ["Mg", 0.1304, 0.6855, 0.681], ["Zr", 0.7729, 0.7401, 0.1616], ["Mg", 0.0676, 0.1583, 0.5283], ["O", 0.7929, 0.5548, 0.1125], ["Mg", 0.9518, 0.9412, 0.5699], ["O", 0.1445, 0.5915, 0.5231], ["Zr", 0.2763, 0.5406, 0.9327], ["O", 0.8927, 0.8377, 0.4394], ["O", 0.9347, 0.5504, 0.4158], ["O", 0.0083, 0.7, 0.7973], ["Zr", 0.3838, 0.7934, 0.7347], ["Mg", 0.7861, 0.3571, 0.9215], ["O", 0.9797, 0.7633, 0.2464], ["N", 0.9616, 0.2742, 0.4272], ["Zr", 0.2625, 0.2476, 0.9743], ["O", 0.43, 0.8834, 0.896], ["O", 0.3156, 0.1713, 0.78]]}, "run_times": ["r²SCAN and HSE06 on the channel's crystal in our DFT code (8 atoms): 279 s on 16 vCPUs (AMD EPYC).", "melt, quench and vibrations of the glass with PET-MAD, 6 runs (109 atoms): 969 to 1,098 s each on 4 vCPUs (Intel Xeon).", "r²SCAN relaxation of the glass in our DFT code, 6 runs (109 atoms): 241 to 505 s each on 16 vCPUs (AMD EPYC, Intel Xeon).", "levels of the glass in our DFT code, once with HSE06 and twice with dielectric-dependent PBE0, 6 runs (109 atoms): 255 to 467 s each on 16 vCPUs (AMD EPYC, Intel Xeon).", "melt and quench of the insulator on the channel with PET-MAD, 10 runs (251 atoms): 549 to 1,297 s each on 16 vCPUs (AMD EPYC, Intel Xeon).", "r²SCAN relaxation of the stack in our DFT code, 10 runs (251 atoms): 328 to 954 s each on 16 vCPUs (AMD EPYC, Intel Xeon)."]}